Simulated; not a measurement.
{"formula": "Ga4SnSb2Se", "space_group": "I-42m", "property": "point defect", "of": {"defect": "Sb on Se's site"}, "method": {"name": "HSE06 supercell at one k-point, with the atoms held where r²SCAN+rVV10 left them after a search in PBEsol, and corrected for its size", "program": "VASP 6.6.1, with our DFT code for the band gap and the permittivities, our DFT code for the step to the valence-band top, and pydefect 0.10.1 for the correction", "known_error": "This sort of defect wasn't checked systematically, but donors' levels deeper than 0.1 eV were 0.3 eV from measured ones on average, and anion vacancies' 0.5 eV. Any check of this hybrid's levels against measurement, here or in the notes, used r²SCAN's step from the supercell's highest filled level to the valence-band top. None was repeated with the hybrid's own step, which is used here. That step is calculated in our DFT code, and is taken to be the same in VASP."}, "notes": ["Charges from +1 to −1 were calculated, in a supercell of 48 atoms whose images lie 11.3 Å apart. There, at one mean-value k-point, away from Γ, VASP relaxed eight defect structures with PBEsol, and then, with r²SCAN+rVV10, the best at each charge that the defect held. A relaxation stops, often at its first step in the second functional, once it is predicted to gain under 4 meV more in the first or 8 meV in the second, and that gain is counted. One that runs out of steps may have up to 50 meV left. The size correction (after Kumagai and Oba) uses a static permittivity of 16.0 to 17.5 by axis, from our DFT code's perturbation theory with r²SCAN. That functional gives this crystal a direct gap of only 0.35 eV, so the permittivity is a rough one, from a coarse k-mesh that avoids the points of high symmetry.", "Only the nearest neighbours are listed, so longer bonds may be left out.", "A shallow level's depth isn't the hybrid's own, since the model takes its mass and permittivity from the study in r²SCAN.", "The remaining notes are on the crystal's structure and ground state.", "The ground state's two gaps alone don't show whether spin–orbit coupling has inverted the bands.", "With spin–orbit coupling a gap in r²SCAN+rVV10 is usually too narrow, unless the bands are inverted, so it needn't be nearer the real one than the gap without."], "caution": "The crystal's structure or ground state is in some doubt; see the notes after the results.", "values": {"host_band_gap_eV": 0.67, "stable_charges": [0, -1], "transition_levels": [{"charges": "0/-1", "above_valence_band_eV": 0.02, "below_conduction_band_eV": 0.65, "kind": "shallow acceptor"}]}, "structure": {"cell": {"a": 6.032, "c": 12.081}, "sites": [["Ga", "8i", 0.2473, 0.2473, 0.3778], ["Sn", "2a", 0, 0, 0], ["Sb", "4d", 0, 0.5, 0.25], ["Se", "2b", 0, 0, 0.5]], "relaxed_in": "r²SCAN+rVV10", "starting_structure": "a calculated one from the Alexandria database"}, "ground_state": {"method": "r²SCAN+rVV10", "program": "our DFT code", "energy_above_hull_meV_per_atom": 47, "magnetic_order": "none"}, "notes_on_the_results": {"notes": ["VASP then ran HSE06 on three of the defect's structures and on the perfect cell, with the atoms held. Those are the states that were stable in r²SCAN or might become so, and the hybrid hasn't tested any other charge. The valence-band top is the perfect cell's highest level, moved by HSE06's own step from its k-point to the true top, and the gap of 0.7 eV is HSE06's by our DFT code. These values leave out spin–orbit coupling, which narrows the ground state's gap by 0.12 eV. The step from the perfect cell's highest filled level to the valence-band top is 0.39 eV, by two HSE06 runs in our DFT code on r²SCAN+rVV10's structures: the perfect supercell at its one k-point, and the crystal's own cell on a k-mesh. Having only one k-point shifts that level, usually downwards through the exact exchange, and counting the step from it cancels that error.", "As the Fermi level rises through the gap, the defect's charge goes from 0 to −1. (0/−1) is shallow: no deeper state of its hole was found, and a hydrogen-like model with a calculated band mass of 0.38 free-electron masses binds it by roughly 0.019 eV. No positive state was found to be stable in the gap (though the crossing (+1/−1) lies only 0.09 eV inside the valence band).", "Counting from the valence-band top, the study from r²SCAN+rVV10's energies, in the same gap, has (0/−1) shallow, about 0.019 eV from the valence-band top by a hydrogen-like model.", "At a charge of −1, it has 4 Ga at 2.62 Å, where Se had 4 Ga at 2.57 Å.", "The remaining notes are on the crystal's structure and ground state.", "In r²SCAN+rVV10, a gap as narrow as this crystal's is often half the real one, or less."]}, "run_times": {"this_property": ["Our DFT code, r²SCAN single point, 2 runs (8 atoms): 7 s (75 k-points) and 12 s (200 k-points) on 4 vCPUs (AMD EPYC).", "Our DFT code, r²SCAN single point with band energies, 4 runs (8 atoms, 5×5×5 k-mesh): from 6 s (bands at 4 k-points) to 19 s (bands at 70 k-points) on 4 vCPUs, summing to 44 s.", "Our DFT code, HSE06 single point with band energies (8 atoms, 75 k-points, bands at 2 k-points): 41 s on 16 vCPUs (AMD EPYC).", "Our DFT code, r²SCAN DFPT permittivity and Born charges with their ground state (8 atoms, 75 k-points): 9.6 min on 4 vCPUs (AMD EPYC 9R45).", "Our DFT code, r²SCAN DFPT Γ-point phonons with their ground state (8 atoms, 75 k-points): 12 min on 16 vCPUs (AMD EPYC).", "pydefect, finite-size charge corrections, 10 runs: 2 to 3 s each on 4 vCPUs, summing to 23 s.", "Our DFT code, HSE06 single point of the perfect supercell for the step to the valence-band top (48 atoms, 1 k-point): 25 s on 16 vCPUs (Intel Xeon).", "Our DFT code, HSE06 single point with band edges for the step to the valence-band top (8 atoms, 100 k-points): 21 s on 16 vCPUs (Intel Xeon).", "Its runs, timed or not, include those on the perfect crystal, and the semilocal search for the defect's structures."]}}